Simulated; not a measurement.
{"formula": "FeF6", "space_group": "C2/c", "property": "relaxed structure and formation energy", "method": {"name": "r²SCAN+U+rVV10 (U = 2.5 eV on Fe)", "program": "dft", "known_error": "On oxides and halides with a U in our tests, it missed measured formation enthalpies by 0.03 eV per atom and volumes by 2% on average; but in 131 F-rich crystals, r²SCAN+rVV10, mostly without a U, made every volume smaller than the measured one, by 6% on average. Its competing phases and elements may have used any of our builds. Put on one zero, their energies agreed within 0.13 meV per atom in nine of ten, but about one magnetic run in fifty ended in another state."}, "notes": ["The hull is built from a list of measured and predicted phases of these elements, in the same method. Most of those were relaxed by a learned potential and then loosely by DFT, which in a few left the potential's cell as it was.", "The energies of the metals with a U, and of O₂, F₂ and Cl₂, each have a shift that is fitted to measured formation enthalpies.", "In our tests on fluorides of Cr and Co, the method favoured the metal's higher valence by about 0.2 eV per metal atom, which bears on the energy above the hull.", "A label such as F1 counts that element's sites, in the structure's order.", "The formation energy is relative to Fe's fitted energy and F₂'s fitted energy.", "In our tests on five chlorides and bromides, the gap in r²SCAN with a U was up to 1.5 eV too narrow. We have tested no fluoride, whose gap may be several eV too narrow.", "r²SCAN+U+rVV10 can choose the wrong magnetic order, or give one to a crystal that really has none."], "caution": "Some of these results are doubtful; see the notes after them.", "structure": {"cell": {"a": 2.997, "b": 9.318, "c": 13.974, "beta": 102.87}, "sites": [["Fe", "4c", 0.25, 0.25, 0], ["F", "8f", 0.0478, 0.0457, 0.7033], ["F", "8f", 0.2382, 0.372, 0.4635], ["F", "8f", 0.1286, 0.3248, 0.8855]], "relaxed_in": "r²SCAN+U+rVV10 (U = 2.5 eV on Fe)", "before_relaxation": {"source": "a calculated one from the Materials Project", "space_group": "C2/c", "cell": {"a": 2.991, "b": 9.268, "c": 14.612, "beta": 91.44}, "sites": [["Fe", "4c", 0.25, 0.25, 0], ["F", "8f", 0.0754, 0.0741, 0.7046], ["F", "8f", 0.2132, 0.3712, 0.4637], ["F", "8f", 0.2388, 0.3296, 0.8944]]}}, "values": {"formation_energy_eV_per_atom": -1.447, "energy_above_hull_meV_per_atom": 59, "band_gap_eV": 1.23, "gap_is_direct": false, "least_direct_gap_eV": 1.24, "density_g_per_cm3": 2.97, "volume_Å3_per_atom": 13.59, "magnetic_order": "ferromagnetic", "kind_of_order_is_decided_in_this_method": false, "net_moment_μB_per_formula_unit": 4.0, "dimensions_of_bonding": 1, "is_polar": false, "nearest_neighbours_Å": {"F–F": 1.4, "Fe–F": 1.71}, "neighbours": {"Fe": "6 F (2 at 1.71, 2 at 1.89 and 2 at 2.01 Å) [FeF₆ octahedron, uneven bonds, angles 79 to 101°]", "F1": "1 F at 1.40 Å", "F2": "2 Fe at 1.89 and 2.01 Å (101° apart)", "F3": "1 Fe at 1.71 Å"}, "shortest_distances_of_other_pairs_Å": {"Fe–Fe": 3.0}, "lowest_mixture_of_other_formulas": [{"formula": "FeF3", "space_group": "R-3c", "share_of_atoms": 0.571, "formation_energy_eV_per_atom": -2.635, "structure_is_from": "the Materials Project"}, {"formula": "F2", "share_of_atoms": 0.429}], "energy_above_that_mixture_meV_per_atom": 59}, "notes_on_the_results": {"notes": ["DFT reaches this structure both by itself and after a learned potential has taken the relaxation's first steps. No distortion of lower symmetry was looked for, except any that an order of spins or orbitals brings, so the crystal may be unstable against one.", "Through its 6 F, Fe shares edges with 2 Fe.", "The strongest bonds, judged by their lengths, form chains and separate F₂ groups, and the shortest contact between those is F–F at 2.66 Å.", "Another structure of this formula, one built by analogy with a form of RuF₆, in space group Pnma, lies 59 meV per atom above the crystal.", "The magnetic order is undecided, since the lowest states are too close to rank with confidence.", "Occupations of the d shells' natural orbitals, out of 1 for each spin, with U = 2.5 eV on Fe: Fe, majority 0.99 × 4, 0.61 and minority 0.35, 0.23, 0.20 × 2, 0.07.", "The electrons with a U may settle in several states, and this is the lowest that a search found in this cell.", "The band gap runs from the top of the valence bands at Γ in the minority spin to the bottom of the conduction bands at Γ in the other. The least direct gap within one spin lies at Γ."]}, "run_times": {"relaxation_and_ground_state": ["r²SCAN+U+rVV10 single point, 14 runs: from 6 s (14 atoms, 48 k-points, spin-polarised) to 33 s (28 atoms, 40 k-points, spin-polarised, light settings) on 4 vCPUs, summing to 3.4 min.", "r²SCAN+U+rVV10 single point, 16 runs (spin-polarised, light settings): from 6 s (28 atoms, 24 k-points) to 33 s (56 atoms, 24 k-points) on 16 vCPUs, summing to 4.0 min.", "r²SCAN+U+rVV10 search for the lowest filling of the orbitals, 3 runs (14 atoms, spin-polarised, light settings): from 16 s (20 k-points) to 82 s (15 k-points) on 4 vCPUs (Intel Xeon), summing to 2.6 min.", "r²SCAN+U+rVV10 relaxation (14 atoms, 48 k-points, spin-polarised, 13 steps): 7 s on one H100 GPU.", "r²SCAN+U+rVV10 relaxation, 4 runs (14 atoms, spin-polarised): from 13 s (48 k-points, 2 steps) to 30 s (40 k-points, 3 steps) on 4 vCPUs, summing to 89 s.", "r²SCAN+U+rVV10 relaxation, 4 runs (spin-polarised): from 17 s (14 atoms, 216 k-points, 2 steps) to 45 s (28 atoms, 24 k-points, 21 steps) on 16 vCPUs, summing to 1.8 min.", "r²SCAN+U+rVV10 single point with band energies (14 atoms, 216 k-points, bands at 110 k-points, spin-polarised): 57 s on 4 vCPUs (Intel Xeon Platinum 8488C).", "r²SCAN+U+rVV10 single point with band energies (14 atoms, 216 k-points, bands at 22 k-points, spin-polarised): 8 s on 16 vCPUs (AMD EPYC).", "Together these used 2.1 vCPU-hours and 7 s of an H100."]}}